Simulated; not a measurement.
{"formula": "BiIn2Te3", "space_group": "Immm", "property": "orbital make-up of the electronic states", "method": {"name": "r²SCAN+rVV10, with Löwdin's projections of the states", "program": "our DFT code", "known_error": "In our tests on 61 crystals, our DFT code and VASP agreed within 0.05 eV on a centre and 1 point on a share nine times in ten, but another choice of orbitals often changes a share by 10 to 60% of itself, and typically moves a centre by 0.1 eV, or by 0.3 for an early metal's d and 0.7 for a metal's p."}, "notes": ["Our DFT code projects the states on free atoms' orbitals, made orthogonal by Löwdin's method, and our own script averages over energy, so counts and shares are approximate.", "A shell's centre is the mean energy of the middle 80% of its filled states, over all its element's atoms, and its marks are the means around their 10% and 90% points. Its count includes its share of the bonds, so a formally empty shell has one too.", "Energies are from the Fermi level, and states are counted down to −17 eV. A shell may have gaps between its marks, so its centre is a mean and needn't be a level. Weight in a distant band can pull a mark far out, and the centre too.", "Densities of states are of both spins, and are converged to about 5%, except beside narrow peaks and in dips. Those at the Fermi level are averaged over about 0.1 eV, so beside a steep edge they take in its tail.", "The rest of the states lies in shells that aren't named, such as most elements' outer s, or in no orbital, as between the atoms.", "These states are calculated without spin–orbit coupling, which would split Bi 6p, In 5p and Te 5p."], "values": {"filled_shells": {"Bi 6s": {"electrons_per_atom": 2.0, "centre_eV": -11.21, "lower_mark_eV": -13.2, "upper_mark_eV": -5.6}, "Bi 6p": {"electrons_per_atom": 2.7, "centre_eV": -3.65, "lower_mark_eV": null, "upper_mark_eV": -0.8}, "In 5s": {"electrons_per_atom": 1.6, "centre_eV": -4.43, "lower_mark_eV": -7.8, "upper_mark_eV": -0.5}, "In 5p": {"electrons_per_atom": 1.5, "centre_eV": null, "lower_mark_eV": null, "upper_mark_eV": -1.3}, "Te 5s": {"electrons_per_atom": 1.7, "centre_eV": -11.52, "lower_mark_eV": -12.9, "upper_mark_eV": -7.9}, "Te 5p": {"electrons_per_atom": 4.3, "centre_eV": -3.17, "lower_mark_eV": -5.8, "upper_mark_eV": -1.3}}, "states_at_the_fermi_level_per_eV_per_atom": 0.46, "mean_states_per_eV_per_atom_in_ranges_from_the_fermi_level": {"−1.5 to 0 eV": 0.32, "−0.3 to 0 eV": 0.36, "0 to 0.3 eV": 0.41, "0 to 1.5 eV": 0.42}, "shares_at_the_fermi_level_percent": {"Te 5p": 39, "In 5s": 27, "Bi 6p": 16, "In 5p": 11, "Te 5s": 3, "Bi 6s": 1, "the rest": 3}, "states_at_the_fermi_level_per_eV_per_atom_of_its_element": {"Bi 6s": 0.015, "Bi 6p": 0.44, "In 5s": 0.38, "In 5p": 0.15, "Te 5s": 0.031, "Te 5p": 0.37}}, "structure": {"cell": {"a": 4.424, "b": 6.311, "c": 13.515}, "sites": [["Bi", "2a", 0, 0, 0], ["In", "4i", 0, 0, 0.3348], ["Te", "2d", 0.5, 0, 0.5], ["Te", "4j", 0.5, 0, 0.1669]], "relaxed_in": "r²SCAN+rVV10", "starting_structure": "a calculated one from the Alexandria database"}, "ground_state": {"method": "r²SCAN+rVV10", "program": "our DFT code", "energy_above_hull_meV_per_atom": 59, "magnetic_order": "none"}, "notes_on_the_results": {"notes": ["Part of In 5p lies far down, among the s bands, which pull its lower mark down to −12.1 eV, and can pull its centre too, which comes out at −4.82 eV, so neither is given as a value.", "Part of Bi 6p lies far down, among the s bands, which pull its lower mark down to −8.7 eV, so that isn't given as a value.", "Within 1.5 eV of the Fermi level the density of states, per eV and atom and averaged over about 0.1 eV, is highest (0.74) at +1.25 eV. Within 1.5 eV of the Fermi level it is lowest (0.15) at −1.25 eV."]}, "run_times": {"this_property": ["Our DFT code, r²SCAN+rVV10 single point with density of states (6 atoms, 9×9×9 k-mesh, 16×16×16 k-mesh for the density of states): 38 s on 16 vCPUs (AMD EPYC)."]}}